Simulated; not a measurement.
{"material": "amorphous SiO₂/largely crystalline HfO₂ with an oxide layer of 75% Nb and 25% Dy", "family": "dipole layers between amorphous silica and largely crystalline hafnia", "design": {"dopant": "Dy", "codopant": "Nb", "share": 75}, "added_cations_1e14_per_cm2": {"Dy": 1.81, "Nb": 5.44}, "method": "Learned potentials made this structure. NEP89 quenched the two films, and PET-MAD relaxed them, and then, with every mass set to 25 u, melted the middle of the stack at 5000 K, held it at 3200 K for 4.5 ps, cooled it to 1400 K in 9 ps and then to 100 K, and relaxed it. r²SCAN in our DFT code at 500 eV (PAW, Γ point, dipole correction) then relaxed it for up to 12 steps, towards 0.12 eV/Å. Atoms tagged 0 stayed where the potentials put them, and those tagged 2 moved as one body. The undoped stacks' and crystalline oxides' values were calculated beforehand in our DFT code, with the same PAW files. A threshold shift is the vacuum step of a blank, which is the same stack with a layer of HfO₂, less this stack's. The learned potential is poor for open 4f shells, so it melted Y in place of Dy, and only the DFT relaxation tells the two apart. There Dy is trivalent, with its 4f electrons held in the core, so their levels are left out of the gap.", "check_against_measurements": "This method missed its check: for six elements, differences between mean shifts were 0.32 V off, where 0.25 was allowed and predicting no change gives 0.44. That supports a large change's direction, and not its size. The other quantities are unchecked. Measured with Dy alone, in other stacks: about −0.25 V from a 1 nm cap, of which an unknown share reached the interface (Van Elshocht et al., Journal of Vacuum Science and Technology B 27, 209, 2009). No measured shift was compared for Nb.", "limits": "There is no silicon channel, gate metal or fixed charge, and the layer was put at the interface by hand. The potentials have no explicit long-range electrostatics. PET-MAD's energies favour large dipoles more than r²SCAN's do, so it probably exaggerates differences between layers. The slab's free faces can set its gap. The melt's height is fixed by an assumed volume for each oxide, which the added thickness mostly repeats.", "note": "This is one small glass. Its step scatters from glass to glass by 0.6 to 1.2 V, depending on the layer, so only the mean of many is a prediction. A state's shares are as our DFT code divides it among the atoms, and another division would give other shares.", "caution": "Some of these results are doubtful; see the notes after them.", "zero_of_the_shifts": "The blank only adds HfO₂ to HfO₂, which should shift nothing, yet its vacuum step lies 0.26 ± 0.05 V from that of the stack with no layer, for an unknown cause. So the zero of these shifts is unsure by about that much, and those from the blank were mostly more negative than the measured ones. This layer's mean shift is negative from the blank and positive from the stack with no layer, so the calculation doesn't show which way it moves a threshold.", "threshold_shift_of_all_cells_V": {"mean": -0.151, "standard_error": 0.07, "cells": 128, "mean_from_the_stack_with_no_layer": 0.113}, "r2SCAN": {"vacuum_step_hafnia_less_silica_eV": -1.071, "slab_gap_eV": 3.428, "highest_filled_state_shares": {"Si": 0.0, "O": 0.95, "Hf": 0.04, "Nb": 0.0, "Dy": 0.0}, "lowest_empty_state_shares": {"Si": 0.0, "O": 0.31, "Hf": 0.06, "Nb": 0.62, "Dy": 0.01}, "threshold_shift_V": -0.53, "largest_force_left_eV_per_angstrom": 0.114, "dopants": {"Dy": {"effective_coordination_number": 5.79, "oxygen_bond_angstrom": 2.265, "share_of_its_oxygens_on_Si": 0.0, "share_of_its_oxygens_on_Hf": 0.67}, "Nb": {"effective_coordination_number": 4.38, "oxygen_bond_angstrom": 1.917, "share_of_its_oxygens_on_Si": 0.07, "share_of_its_oxygens_on_Hf": 0.67}}, "Si_O_Si_bridges": 47, "oxygens_on_one_Si": 2, "O_O_bonds": 0}, "structure_from_the_learned_potentials": {"cell_angstrom": [10.5, 10.5, 30.0], "elements": "Si Si Si Si O Si O O O O O O O O Si O Si O O O O Si Si O Si O Si Si O Si O Si O O Si O O Si Si O Si O O O Si O Si O O O O O O O O Si O O O Si O O O O O O Si O O O Si O O O O Hf Hf Hf O O Hf O Hf O Hf O O Hf O O Hf Hf O O Hf Hf O O Hf Hf O O O O Hf O O Hf O Hf O O Hf O O O O O O O Hf O O O O Hf Hf O O O O O Hf Hf O O O O O O O O Hf Hf Nb O O O O O O O O O Nb Dy O O Dy Nb O O O O Nb O Nb Nb O O", "tags": "10110101010010101001100110010000001010010001110011011111001011010101111012222222211112211112212111111122111221212121221211121121221112221212222211111111111111111111111111", "positions_angstrom": [[5.351, 10.37, 11.88], [0.029, 0.477, 6.41], [5.601, 2.875, 12.281], [1.393, 0.943, 10.032], [0.359, 4.674, 5.77], [9.452, 2.552, 11.182], [9.82, 3.483, 7.793], [8.781, 1.24, 11.904], [0.684, 6.24, 7.98], [6.872, 9.819, 12.076], [0.181, 1.954, 5.758], [3.672, 9.9, 8.062], [10.276, 7.601, 10.174], [10.15, 7.222, 5.782], [4.564, 3.832, 9.748], [7.643, 7.976, 5.859], [10.307, 6.202, 9.322], [6.54, 6.491, 7.658], [8.519, 3.264, 5.49], [5.072, 10.392, 10.263], [1.444, 8.523, 12.212], [5.299, 6.483, 8.669], [2.772, 0.63, 7.46], [4.321, 3.712, 12.868], [8.365, 10.18, 11.555], [7.267, 3.893, 7.712], [9.726, 9.904, 8.931], [2.831, 3.625, 12.229], [4.418, 3.445, 8.161], [9.18, 8.419, 6.286], [9.658, 9.838, 5.61], [4.358, 3.107, 6.591], [4.987, 6.878, 5.579], [2.139, 1.494, 8.688], [0.336, 5.068, 11.947], [1.559, 10.446, 6.618], [4.1, 9.486, 12.491], [0.732, 6.16, 6.35], [6.57, 6.749, 6.069], [5.341, 8.014, 9.198], [3.713, 6.039, 6.242], [9.44, 8.628, 7.905], [3.912, 6.239, 7.846], [5.635, 2.991, 10.65], [4.318, 9.236, 9.388], [1.826, 4.858, 12.549], [8.556, 4.02, 8.667], [9.779, 0.637, 7.854], [5.351, 1.309, 12.615], [10.264, 6.494, 12.502], [2.232, 6.563, 5.849], [0.366, 2.06, 10.547], [5.218, 5.344, 9.81], [9.357, 9.047, 12.173], [8.483, 3.125, 10.012], [10.47, 7.944, 11.771], [7.074, 5.351, 5.419], [8.817, 5.601, 8.99], [9.822, 3.802, 12.179], [9.993, 3.36, 6.181], [0.518, 5.16, 10.336], [2.35, 0.417, 11.234], [3.708, 4.437, 5.894], [0.623, 10.036, 9.707], [3.584, 1.677, 6.502], [2.039, 2.392, 12.975], [7.146, 3.866, 6.087], [3.151, 3.623, 10.594], [3.092, 8.603, 10.242], [8.477, 10.057, 9.936], [2.707, 9.357, 11.619], [5.812, 2.971, 5.857], [7.859, 2.885, 20.689], [0.731, 6.714, 24.528], [7.734, 6.714, 24.521], [4.234, 0.095, 23.051], [5.983, 2.76, 24.151], [7.733, 0.097, 23.052], [5.983, 4.23, 22.758], [9.486, 6.759, 22.566], [9.482, 2.759, 24.158], [6.216, 0.112, 19.013], [9.417, 6.415, 17.017], [7.758, 0.431, 21.031], [9.785, 3.222, 16.462], [5.985, 6.758, 22.565], [9.484, 4.23, 22.767], [0.706, 4.371, 19.232], [2.428, 3.215, 18.838], [4.146, 5.616, 20.857], [0.736, 9.557, 19.102], [7.734, 5.345, 23.048], [7.729, 3.907, 24.578], [0.71, 5.607, 20.923], [0.734, 5.347, 23.054], [6.012, 7.013, 20.466], [4.237, 0.378, 20.827], [9.327, 0.0, 18.993], [7.71, 4.285, 19.229], [2.489, 1.824, 20.455], [0.646, 2.843, 20.581], [4.331, 2.891, 20.393], [2.48, 1.511, 22.568], [2.482, 9.483, 22.767], [9.425, 1.539, 20.404], [0.752, 0.338, 20.828], [2.549, 8.474, 18.986], [0.731, 0.097, 23.054], [5.985, 1.507, 22.568], [4.298, 9.544, 19.196], [2.48, 6.761, 22.57], [1.075, 2.11, 16.369], [4.233, 5.346, 23.05], [5.971, 5.453, 19.153], [4.235, 6.712, 24.524], [10.387, 7.554, 15.697], [9.482, 9.482, 22.762], [4.234, 3.905, 24.576], [2.663, 8.122, 15.18], [5.984, 9.479, 22.761], [6.144, 1.622, 20.437], [9.742, 8.072, 18.48], [7.742, 5.64, 20.934], [0.733, 1.465, 24.529], [4.279, 10.295, 17.242], [9.456, 7.045, 20.488], [2.483, 2.759, 24.154], [4.115, 2.293, 16.613], [7.732, 9.156, 24.579], [0.73, 9.157, 24.579], [0.669, 8.153, 20.646], [2.418, 0.571, 18.872], [2.487, 7.086, 20.501], [2.482, 8.01, 24.155], [4.234, 9.154, 24.578], [0.734, 3.907, 24.581], [5.73, 8.11, 18.585], [7.734, 1.464, 24.528], [4.317, 8.137, 20.755], [4.232, 1.463, 24.523], [2.483, 4.232, 22.765], [9.483, 1.51, 22.572], [5.984, 8.008, 24.151], [9.482, 8.008, 24.152], [1.15, 8.92, 15.395], [0.391, 10.317, 14.088], [7.614, 10.251, 16.862], [6.201, 5.41, 15.029], [1.118, 9.809, 17.069], [7.599, 2.71, 15.91], [2.596, 0.475, 15.129], [9.954, 2.43, 14.557], [2.387, 5.672, 19.041], [9.138, 4.897, 15.131], [1.044, 1.516, 14.371], [5.919, 6.311, 17.034], [9.466, 2.943, 18.55], [6.931, 3.437, 13.017], [6.097, 1.355, 17.048], [7.816, 9.182, 18.295], [9.456, 5.602, 19.07], [7.746, 7.642, 17.083], [0.307, 4.789, 17.146], [7.812, 5.011, 17.249], [3.968, 4.467, 19.135], [7.738, 8.142, 20.232], [2.854, 1.055, 16.896], [7.464, 4.174, 14.732], [4.334, 4.84, 17.412], [6.352, 2.778, 18.678]]}, "structure_after_r2SCAN": {"cell_angstrom": [10.5, 10.5, 30.0], "elements": "Si Si Si Si O Si O O O O O O O O Si O Si O O O O Si Si O Si O Si Si O Si O Si O O Si O O Si Si O Si O O O Si O Si O O O O O O O O Si O O O Si O O O O O O Si O O O Si O O O O Hf Hf Hf O O Hf O Hf O Hf O O Hf O O Hf Hf O O Hf Hf O O Hf Hf O O O O Hf O O Hf O Hf O O Hf O O O O O O O Hf O O O O Hf Hf O O O O O Hf Hf O O O O O O O O Hf Hf Nb O O O O O O O O O Nb Dy O O Dy Nb O O O O Nb O Nb Nb O O", "tags": "10110101010010101001100110010000001010010001110011011111001011010101111012222222211112211112212111111122111221212121221211121121221112221212222211111111111111111111111111", "positions_angstrom": [[5.377, 10.4, 11.86], [0.029, 0.477, 6.41], [5.706, 2.913, 12.226], [1.398, 0.947, 10.038], [0.359, 4.674, 5.77], [9.477, 2.56, 11.198], [9.82, 3.483, 7.793], [8.82, 1.239, 11.908], [0.684, 6.24, 7.98], [6.898, 9.848, 12.087], [0.181, 1.954, 5.758], [3.672, 9.9, 8.062], [10.291, 7.593, 10.181], [10.15, 7.222, 5.782], [4.616, 3.84, 9.726], [7.643, 7.976, 5.859], [10.311, 6.192, 9.329], [6.54, 6.491, 7.658], [8.519, 3.264, 5.49], [5.105, 10.397, 10.243], [1.498, 8.475, 12.196], [5.299, 6.483, 8.669], [2.772, 0.63, 7.46], [4.468, 3.836, 12.792], [8.398, 10.184, 11.568], [7.267, 3.893, 7.712], [9.726, 9.904, 8.931], [2.959, 3.71, 12.194], [4.418, 3.445, 8.161], [9.18, 8.419, 6.286], [9.658, 9.838, 5.61], [4.358, 3.107, 6.591], [4.987, 6.878, 5.579], [2.139, 1.494, 8.688], [0.38, 5.07, 11.962], [1.559, 10.446, 6.618], [4.133, 9.507, 12.464], [0.732, 6.16, 6.35], [6.57, 6.749, 6.069], [5.355, 8.017, 9.185], [3.713, 6.039, 6.242], [9.44, 8.628, 7.905], [3.912, 6.239, 7.846], [5.7, 2.989, 10.59], [4.341, 9.243, 9.378], [1.886, 4.885, 12.529], [8.556, 4.02, 8.667], [9.779, 0.637, 7.854], [5.364, 1.358, 12.553], [10.283, 6.49, 12.504], [2.232, 6.563, 5.849], [0.398, 2.084, 10.569], [5.259, 5.352, 9.807], [9.407, 9.062, 12.186], [8.515, 3.139, 10.026], [10.503, 7.94, 11.776], [7.074, 5.351, 5.419], [8.817, 5.601, 8.99], [9.839, 3.81, 12.229], [9.993, 3.36, 6.181], [0.511, 5.14, 10.345], [2.358, 0.404, 11.225], [3.708, 4.437, 5.894], [0.62, 10.044, 9.708], [3.584, 1.677, 6.502], [2.254, 2.429, 12.911], [7.146, 3.866, 6.087], [3.206, 3.673, 10.562], [3.118, 8.603, 10.229], [8.488, 10.052, 9.948], [2.738, 9.351, 11.606], [5.812, 2.971, 5.857], [8.431, 3.073, 20.644], [1.32, 6.922, 24.463], [8.323, 6.922, 24.456], [4.823, 0.303, 22.985], [6.572, 2.968, 24.086], [8.322, 0.305, 22.987], [6.572, 4.438, 22.693], [10.075, 6.967, 22.5], [10.072, 2.968, 24.092], [6.725, 0.346, 18.968], [10.028, 6.578, 17.008], [8.336, 0.617, 20.952], [10.251, 3.37, 16.408], [6.574, 6.966, 22.5], [10.073, 4.439, 22.702], [1.323, 4.553, 19.15], [3.03, 3.402, 18.792], [4.743, 5.806, 20.776], [1.336, 9.737, 19.034], [8.323, 5.553, 22.982], [8.318, 4.116, 24.513], [1.329, 5.804, 20.854], [1.323, 5.555, 22.988], [6.627, 7.209, 20.39], [4.773, 0.568, 20.758], [9.926, 0.14, 18.931], [8.303, 4.463, 19.188], [3.049, 2.001, 20.383], [1.206, 3.035, 20.49], [4.912, 3.084, 20.345], [3.069, 1.719, 22.503], [3.071, 9.691, 22.702], [9.992, 1.712, 20.329], [1.341, 0.537, 20.766], [3.147, 8.661, 18.939], [1.32, 0.306, 22.988], [6.574, 1.716, 22.502], [4.906, 9.718, 19.138], [3.069, 6.97, 22.504], [1.549, 2.23, 16.286], [4.822, 5.554, 22.984], [6.58, 5.656, 19.074], [4.824, 6.92, 24.458], [10.998, 7.602, 15.616], [10.072, 9.69, 22.696], [4.823, 4.113, 24.511], [3.228, 8.202, 15.027], [6.573, 9.688, 22.696], [6.707, 1.828, 20.382], [10.338, 8.215, 18.399], [8.334, 5.842, 20.871], [1.322, 1.673, 24.463], [4.813, 10.446, 17.172], [10.065, 7.226, 20.436], [3.072, 2.967, 24.088], [4.603, 2.42, 16.496], [8.321, 9.364, 24.513], [1.319, 9.365, 24.514], [1.258, 8.348, 20.578], [2.927, 0.771, 18.772], [3.078, 7.265, 20.431], [3.071, 8.218, 24.09], [4.823, 9.362, 24.512], [1.323, 4.116, 24.516], [6.375, 8.312, 18.508], [8.323, 1.673, 24.462], [4.932, 8.32, 20.677], [4.822, 1.671, 24.457], [3.072, 4.44, 22.699], [10.072, 1.719, 22.506], [6.573, 8.216, 24.086], [10.071, 8.217, 24.086], [1.728, 8.988, 15.315], [0.829, 10.303, 14.043], [8.159, 10.442, 16.845], [6.861, 5.492, 14.907], [1.706, 9.894, 16.992], [8.002, 2.891, 15.832], [3.04, 0.551, 15.038], [10.267, 2.353, 14.575], [2.985, 5.861, 18.956], [9.668, 4.864, 14.978], [1.398, 1.532, 14.358], [6.576, 6.411, 16.919], [9.968, 3.077, 18.484], [7.091, 3.386, 12.903], [6.593, 1.541, 17.015], [8.42, 9.316, 18.212], [10.069, 5.764, 19.043], [8.353, 7.804, 16.973], [0.853, 4.906, 17.08], [8.458, 5.182, 17.22], [4.582, 4.646, 19.075], [8.353, 8.336, 20.161], [3.364, 1.161, 16.789], [7.992, 4.178, 14.484], [4.938, 5.001, 17.346], [6.889, 2.998, 18.628]]}, "notes_on_the_results": {"known_limit": "Where our DFT code holds a lanthanide's 4f shell in the core, it uses pslibrary's PAW files with an added f projector. That projector was set by agreement with VASP, so a repeat in VASP isn't wholly independent. "}, "run_times": ["melt and quench of 2 cells with the learned potential PET-MAD, 64 runs (170 atoms): 2,602 to 6,623 s each on 4 vCPUs (AMD EPYC, Intel Xeon).", "r²SCAN relaxation in our DFT code, 128 runs (170 atoms): 112 to 731 s each on 16 vCPUs (AMD EPYC, Intel Xeon).", "HSE06 single point in our DFT code, 4 runs (170 atoms): 587 to 910 s each on 16 vCPUs (AMD EPYC, Intel Xeon)."]}